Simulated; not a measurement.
{"series": "Loss of I from MH2I2 as a radical, in the gas", "what_changes": "the central atom, M", "about": "These values are gathered from the members' own records, and the series may have further members that aren't given here. A pair of members is compared in the methods that have both. The methods disagree on it if two put it in opposite orders, each by more than any stated margin, and it's otherwise too close to tell if one is within that margin. Signs are counted likewise. A percentage is null where the mean size is within the margin. Agreement between methods doesn't show that they're right.", "quantities": [{"quantity": "the reaction's enthalpy at 298 K, in kJ/mol", "methods_and_checks": ["Single points, in Gaussian bases, on PBE0-D3(BJ) structures, with shared vibrational and spin–orbit terms. CCSD(T) is in a triple-zeta basis, with MP2's correction to quadruple zeta. A member may never have been made. The check that follows covers only the members that are marked as within it. On 36 measured main-group bond enthalpies (nearly all to H, halogens or alkyls, and none of them to Ga or In), ωB97M-V is off by a mean of 10 kJ/mol (3.1%), and passes the marks that were set beforehand."], "members": [{"member": "CH2I2", "note": "It's within the check.", "ωB97M-V": 202.4, "PBE0-D3(BJ)": 206.2, "r²SCAN-D4": 191.7, "ωB97M(2)": 214.5, "CCSD(T)": 211.3}, {"member": "SiH2I2", "note": "It's within the check.", "ωB97M-V": 292.3, "PBE0-D3(BJ)": 292.8, "r²SCAN-D4": 284.9, "ωB97M(2)": 302.0, "CCSD(T)": 296.9}, {"member": "GeH2I2", "note": "It's within the check.", "ωB97M-V": 249.0, "PBE0-D3(BJ)": 260.9, "r²SCAN-D4": 253.1, "ωB97M(2)": 266.6, "CCSD(T)": 263.8}, {"member": "SnH2I2", "note": "It's within the check.", "ωB97M-V": 247.0, "PBE0-D3(BJ)": 256.6, "r²SCAN-D4": 249.0, "ωB97M(2)": 262.6, "CCSD(T)": 258.3}], "agreement": {"margin": 4.0, "all methods": {"on_each_member's_sign": {"agree": 4, "disagree": 0}, "on_each_pair's_order": {"agree": 5, "disagree": 0, "too_close_to_tell": 1}}, "PBE0-D3(BJ) against ωB97M-V": {"on_each_member's_sign": {"agree": 4, "disagree": 0}, "on_each_pair's_order": {"agree": 5, "disagree": 0, "too_close_to_tell": 1}, "mean_difference": 6.45, "mean_absolute_difference_as_percent_of_the_mean_size": 2.6, "mean_absolute_difference_in_changes_between_members_as_percent_of_their_mean_size": 14.7}, "r²SCAN-D4 against ωB97M-V": {"on_each_member's_sign": {"agree": 4, "disagree": 0}, "on_each_pair's_order": {"agree": 5, "disagree": 0, "too_close_to_tell": 1}, "mean_difference": -3.0, "mean_absolute_difference_as_percent_of_the_mean_size": 2.4, "mean_absolute_difference_in_changes_between_members_as_percent_of_their_mean_size": 19.8}, "ωB97M(2) against ωB97M-V": {"on_each_member's_sign": {"agree": 4, "disagree": 0}, "on_each_pair's_order": {"agree": 5, "disagree": 0, "too_close_to_tell": 1}, "mean_difference": 13.8, "mean_absolute_difference_as_percent_of_the_mean_size": 5.6, "mean_absolute_difference_in_changes_between_members_as_percent_of_their_mean_size": 10.0}, "CCSD(T) against ωB97M-V": {"on_each_member's_sign": {"agree": 4, "disagree": 0}, "on_each_pair's_order": {"agree": 5, "disagree": 0, "too_close_to_tell": 1}, "mean_difference": 9.9, "mean_absolute_difference_as_percent_of_the_mean_size": 4.0, "mean_absolute_difference_in_changes_between_members_as_percent_of_their_mean_size": 12.1}}}, {"quantity": "the length of the bond that breaks, in Å", "methods_and_checks": ["Relaxed in PBE0-D3(BJ), in the DFT code. On 33 measured gas-phase bond lengths, PBE0-D3(BJ) is off by a mean of 0.009 Å (0.5%), and passes the marks that were set beforehand."], "members": [{"member": "CH2I2", "PBE0-D3(BJ)": 2.122}, {"member": "SiH2I2", "PBE0-D3(BJ)": 2.431}, {"member": "GeH2I2", "PBE0-D3(BJ)": 2.505}, {"member": "SnH2I2", "PBE0-D3(BJ)": 2.676}]}]}